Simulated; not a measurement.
{"formula": "LaRhSn", "space_group": "P-62m", "property": "Mössbauer parameters", "of": {"nucleus": "119Sn"}, "method": {"name": "r²SCAN", "program": "dft", "known_error": "In our tests its isomer shifts missed 27 measured ones by 0.12 mm/s on average, and its splittings were typically a quarter off, and too large for tin(II)."}, "notes": ["The parameters are for atoms at rest. The splitting has the sign of eQVzz, for the excited nucleus's tabulated quadrupole moment Q of −132 mb (Stone, IAEA, INDC(NDS)-0833, 2021).", "The isomer shift is against CaSnO₃ or SnO₂, from the density at the nucleus by a straight line that is fitted to measured shifts. How well it ranks similar crystals hasn't been tested.", "Spin–orbit coupling is left out, which can move the gradients at and beside Sn. In our tests it moved some heavy elements' by next to nothing, and Bi's in Bi₂Se₃ by over half."], "values": {"sites": {"Sn": {"isomer_shift_mm_per_s": 1.81, "quadrupole_splitting_mm_per_s": 0.81, "Vzz_1e21_V_per_m2": -8.88, "asymmetry": 0.8, "Vzz_axis": "along c"}}}, "structure": {"cell": {"a": 7.515, "c": 4.238}, "sites": [["La", "3f", 0.4172, 0, 0], ["Rh", "1a", 0, 0, 0], ["Rh", "2d", "1/3", "2/3", 0.5], ["Sn", "3g", 0.7558, 0, 0.5]], "relaxed_in": "r²SCAN", "starting_structure": "a calculated one from the Materials Project"}, "measured": ["The measured isomer shift of its Sn atoms is 1.98 mm/s, against CaSnO₃, at 78 K, by Mössbauer spectroscopy (Schmidt et al., Zeitschrift für Naturforschung B, 2005)."], "ground_state": {"method": "r²SCAN", "program": "dft", "energy_above_hull_meV_per_atom": 0, "magnetic_order": "none"}, "notes_on_the_results": {"notes": ["By Löwdin's projections, Sn's valence shell holds 1.34 s and 2.78 p electrons, of which the p orbital along the axis of Vzz holds 1.00 electrons, and the two across it 0.89 each on average. These counts move charge from anions to cations, so they compare only between sites with like neighbours, and to about 0.03 electron. So small an imbalance says little about the gradient. In a few test crystals an s electron was worth about +3.6 mm/s of shift, and a p electron −0.4."]}, "run_times": {"this_property": ["r²SCAN single point with electric field gradients (9 atoms, 2,299 k-points): 23 s on 16 vCPUs (AMD EPYC).", "r²SCAN single point with electric field gradients (9 atoms, 1,215 k-points): 21 s on 4 vCPUs (AMD EPYC).", "r²SCAN single point (9 atoms, 588 k-points): 36 s on 4 vCPUs (AMD EPYC).", "Together these used 9.9 vCPU-minutes."]}}